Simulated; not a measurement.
{"material": "Fm-3m Al(111) on P6₃/mmc Cr₂AlC(0001)", "family": "joints between two conductors", "design": {"substrate": "Cr2AlC", "film": "Al", "fit": 1}, "method": "One abrupt interface between two stoichiometric slabs in vacuum, at 0 K, with the film strained to the substrate. Each crystal was relaxed beforehand in r²SCAN+rVV10 in VASP. The learned potential PET-MAD ranked its faces and endings, and with D3 chose the arrangement, and but for a ferromagnet set the film's thinning and inner displacements and each slab's far face, which DFT holds as they are. r²SCAN+rVV10 in our DFT code (PAW, 480 eV, dipole correction) relaxed up to 6 Å on each side of the interface, and the same atoms of each slab alone, for up to three pairs of endings. The values are those of the pair with the highest work of separation less what its two cuts cost in the potential.", "check_against_measurements": {"summary": "The works were compared with published values for 30 pairs. The 6 pairs of solid elements, whose values rest on estimated surface energies, were 0.27 J/m² off (root mean square), but the 24 of a metal on a carbide, nitride or boride, mostly measured as liquid drops and then raised by 28% (the median by which the solid metals' calculated surface energies exceed their liquids' measured surface tensions), were 1.3 J/m² too high on average, and their differences hardly beat predicting none (1.15 against 1.26 J/m²). The work functions of 41 faces, nearly all of elements, were 0.31 eV off, and 0.11 eV too low on average. Works between other compounds, and the distance, are unchecked. About a fifth of the library was added after this comparison: most of its magnets, ordered alloys and semimetals, every crystal of over 24 atoms, and those with Pr, Nd or a noble gas.", "properties": {"work of separation": {"bar": "missed, with an error in a change of 1.18 J/m², against a bar of 0.45 and 1.44 for predicting no change", "least_change_taken_as_resolved": "1.45 J/m²"}, "contact potential": {"bar": "missed, with an error in a change of 0.41 eV, against a bar of 0.30 and 0.82 for predicting no change", "least_change_taken_as_resolved": "0.45 eV"}}}, "warnings": ["Nothing tests whether the two crystals would react, or whether this interface could be grown. Other faces, endings or oxygen contents can give very different values."], "substrate": {"formula": "Cr2AlC", "space_group": "P6_3/mmc", "lattice_lengths_A": [2.824, 2.824, 12.603], "face": "(0001)", "cells_in_the_ending": 1, "outer_planes_before_relaxing": "Cr, C at 1.1 Å, Cr at 2.1 Å", "bare_work_function_eV": 4.72}, "film": {"formula": "Al", "space_group": "Fm-3m", "lattice_lengths_A": [3.978, 3.978, 3.978], "face": "(111)", "cells_in_the_ending": 1, "outer_planes_before_relaxing": "Al, Al at 2.3 Å", "bare_work_function_eV": 4.1}, "fit": "1 cell of Al(111) on 1 of Cr₂AlC(0001), with [01-1] along [11-20], in 6.9 Å² and 14 atoms; the film is strained by +0.4% and +0.4% in the plane and −0.2% along its normal", "values": {"work_of_separation_J_per_m2": 5.05, "shortest_distance_across_A": 2.62, "contact_potential_eV": -0.62}, "standard_errors": {}, "definitions": {"work_of_separation_J_per_m2": "The energy to part the interface into two relaxed slabs, with the film still strained.", "shortest_distance_across_A": "The shortest distance between an atom of the substrate and one of the film.", "contact_potential_eV": "The film's work function less the substrate's, on the bare faces that join."}, "search": ["the learned potential PET-MAD, with D3's dispersion, relaxed 32 placings of 2 pairs of endings, and has a work of separation of 5.02 J/m² for this one", "Cr₂AlC ends, before relaxing and in one cell of its face, in Cr, C at 1.1 Å, Cr at 2.1 Å"], "other_endings": [], "bonding": "shortest distance across 2.62 Å (Al–Cr, the film's atom first); contacts within 1.17 times their covalent radii and 0.7 Å of both atoms' shortest: Al–Cr 43.4 per nm² at 2.62 Å", "structure": {"cell_A": [[2.824, 0.0, 0.0], [-1.412, 2.446, 0.0], [0.0, 0.0, 38.4]], "symbols": "Al Cr C Cr Al Cr C Cr Al Al Al Al Al Al", "substrate_atoms": 8, "positions_from_the_learned_potential_A": [[-0.0, 1.64, 7.13], [1.41, 0.82, 9.3], [-0.0, 0.0, 10.36], [0.0, 1.63, 11.44], [1.41, 0.81, 13.54], [0.0, 1.63, 15.65], [1.41, 2.44, 16.71], [1.42, 0.81, 17.79], [1.42, 0.82, 31.27], [0.01, 0.01, 28.96], [0.0, 1.64, 26.67], [1.41, 0.83, 24.38], [0.0, 0.01, 22.1], [-0.0, 1.63, 19.84]], "relaxed_positions_A": [[-0.0, 1.64, 7.13], [1.41, 0.82, 9.3], [-0.0, 0.0, 10.36], [0.0, 1.63, 11.44], [1.42, 0.82, 13.52], [0.01, 1.63, 15.6], [1.42, 2.45, 16.67], [1.42, 0.82, 17.73], [1.4, 0.83, 31.31], [-0.02, 0.02, 29.0], [-0.02, 1.65, 26.71], [1.39, 0.83, 24.42], [-0.01, 0.01, 22.12], [0.0, 1.63, 19.78]], "largest_force_eV_per_A": 0.009}, "run_times": ["structure search with the learned potential PET-MAD and D3 (14 atoms): 64 s on 16 vCPUs (AMD EPYC).", "r²SCAN+rVV10 relaxation of a slab in our DFT code, 3 runs (6 to 14 atoms): 12 to 22 s each on 16 vCPUs (AMD EPYC).", "r²SCAN+rVV10 single point of a slab in our DFT code, 3 runs (6 to 14 atoms): 7 to 13 s each on 16 vCPUs (AMD EPYC, Intel Xeon)."]}